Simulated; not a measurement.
{"formula": "CaBr2·6H2O", "space_group": "P321", "property": "quasiparticle band gap", "method": {"name": "G₀W₀ from r²SCAN, without phonons or spin–orbit coupling, but for the values that name the coupling", "program": "dft", "known_error": "In our tests on 11 crystals to which it gave over 7 eV, G₀W₀ from r²SCAN missed the measured band gap by 0.45 eV on average and by up to 0.9, and was too wide in all five oxides and too narrow in three of four fluorides."}, "notes": ["For the gap with spin–orbit coupling, each band edge is moved as the coupling moves it in r²SCAN.", "Excitons absorb light below this gap: by some tens of meV in a covalent semiconductor, by up to several tenths of an eV in an oxide, and by 1 to 4 eV where molecular ions or separate groups, such as NO₂⁻ or VO₄³⁻, hold them.", "The DFT code gives the quasiparticle levels, and our own scripts extrapolate them in plane waves and k-points and interpolate them onto a denser mesh of k-points.", "Coordinates of k are in the reciprocal axes of the conventional cell."], "caution": "Some of these results are doubtful; see the notes after them.", "structure": {"cell": {"a": 8.053, "c": 3.903}, "sites": [["Ca", "1a", 0, 0, 0], ["O", "3e", 0.3015, 0, 0], ["O", "3f", 0.7952, 0, 0.5], ["H", "6g", 0.0968, 0.4229, 0.0984], ["H", "6g", 0.1097, 0.7759, 0.5286], ["Br", "2d", "1/3", "2/3", 0.4447]], "relaxed_in": "r²SCAN+rVV10", "starting_structure": "a measured one from the Crystallography Open Database"}, "values": {"band_gap_eV": 7.13, "gap_type": "direct, or nearly so", "valence_top_at": "Γ", "conduction_bottom_at": "Γ", "least_direct_gap_eV": 7.13, "numerical_error_eV": 0.06, "quasiparticle_weight_at_valence_top": 0.82, "quasiparticle_weight_at_conduction_bottom": 0.87, "gap_between_the_same_states_in_r²SCAN_eV": 4.64, "gap_between_the_same_states_with_bare_exchange_eV": 12.0, "band_gap_with_spin_orbit_eV": 7.1, "least_direct_gap_with_spin_orbit_eV": 7.1}, "ground_state": {"method": "r²SCAN+rVV10", "program": "dft", "energy_above_hull_meV_per_atom": 0, "band_gap_eV": 4.54, "magnetic_order": "none"}, "notes_on_the_results": {"notes": ["G₀W₀ starts from r²SCAN without rVV10, whose gap on this structure is 4.64 eV.", "Other k-points, in another valley or along a flat band, lie so near an edge in energy that whether the gap is direct is too close to tell. Taken at face value, the valence band is 0.02 eV lower at a point near k = (0.3, 0, 0) than at Γ.", "On 36 k-points, with the screening and the empty bands cut off at 100 eV, G₀W₀'s gap is an unconverged 6.86 eV. Extrapolating the mesh, from 16 and 36 points, changes that by −0.02 eV. Extrapolating the basis, by runs with harder PAW files and cutoffs of up to 260 eV on a coarser mesh, and by a remainder that is fitted to higher cutoffs in small cells, changes it by +0.30 eV. The numerical error is about ±0.06 eV, mostly from the basis.", "The remaining notes are on the crystal's structure and ground state.", "Its volume ends 5% smaller than in the measured structure from which it began. The calculation leaves out thermal and zero-point expansion."]}, "run_times": {"this_property": ["G₀W₀@r²SCAN quasiparticle energies with their ground state, 6 runs (21 atoms): from 8 s (2 k-points, 534 bands, 100 eV screening cutoff) to 51 s (2 k-points, 2,133 bands, 260 eV screening cutoff) on 4 vCPUs (AMD EPYC), summing to 2.7 min.", "r²SCAN+rVV10 single point with band energies, 2 runs (21 atoms, 45 k-points): 7 s (bands at 1 k-point) and 8 s (bands at 9 k-points) on 4 vCPUs (AMD EPYC).", "r²SCAN single point, 2 runs (21 atoms): 8 s (45 k-points) and 10 s (250 k-points) on 4 vCPUs (AMD EPYC).", "r²SCAN single point with band energies (21 atoms, 45 k-points, bands at 71 k-points): 7 s on 16 vCPUs (AMD EPYC).", "r²SCAN single point with band energies (21 atoms, 45 k-points, bands at 4 k-points): 9 s on 4 vCPUs (AMD EPYC).", "r²SCAN+SOC single point with band energies (21 atoms, 45 k-points, with a search for the band edges over many further k-points): 12 s on 16 vCPUs (AMD EPYC).", "r²SCAN single point with band energies (21 atoms, 45 k-points, bands at 2 k-points): 7 s on 4 vCPUs (AMD EPYC).", "Together these used 19 vCPU-minutes."]}}